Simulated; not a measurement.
{"formula": "Ba2NiH6", "space_group": "Cmce", "property": "refractive index and optical absorption", "method": {"name": "r²SCAN by independent particles, moved to HSE06's gap, without excitons, local fields, phonons or spin–orbit coupling", "program": "dft"}, "notes": ["The onsets share the error of HSE06's gap. In our tests on eight compounds of Cr, Fe, Co or Ni without moments, HSE06's gap was always wider than the measured one, by 0.5 to 2.3 eV, about as much as it lay above plain r²SCAN's.", "Coordinates of k are in the reciprocal axes of the conventional cell.", "The remaining notes are on the crystal's structure and ground state.", "The gap in r²SCAN is typically 20 to 30% too narrow, by our tests."], "caution": "Some of these results are doubtful; see the notes after them.", "values": {"refractive_index_at_long_wavelengths": 2.21, "electronic_permittivity": 4.89, "refractive_index_at_589_nm": 2.48, "refractive_index_at_589_nm_by_polarisation": {"along a": 2.1, "along b": 2.65, "along c": 2.65}, "birefringence_at_long_wavelengths": 0.265, "birefringence_at_589_nm": 0.546, "abbe_number": null, "onset_of_direct_absorption_at_1_per_μm_eV": 2.7, "onset_above_band_gap_eV": 0.01, "onset_of_direct_absorption_at_10_per_μm_eV": 2.75, "direct_absorption_at_589_nm_per_μm": 0, "efficiency_of_an_ideal_solar_cell_0.5_μm_thick_by_direct_absorption_percent": 8.8}, "structure": {"cell": {"a": 14.641, "b": 5.801, "c": 5.801}, "sites": [["Ba", "8d", 0.3606, 0, 0], ["Ni", "4a", 0, 0, 0], ["H", "8d", 0.1045, 0, 0], ["H", "8e", 0.25, 0.2501, 0.25], ["H", "8f", 0, 0.189, 0.189]], "relaxed_in": "r²SCAN", "starting_structure": "a guess, made by putting other elements into another crystal's structure, and relaxing or resizing it with learned potentials"}, "ground_state": {"method": "r²SCAN", "program": "dft", "energy_above_hull_meV_per_atom": 0, "magnetic_order": "none"}, "notes_on_the_results": {"notes": ["The shift to HSE06's gap, of 1.40 eV, is probably set by d or f levels. It would then be false for the other transitions, and this spectrum far from the real one.", "Every transition is moved up by 1.40 eV, which makes the least direct gap 2.70 eV, as in HSE06. That is also its band gap, to within 0.02 eV.", "The transition across r²SCAN's least direct gap, at a point near k = (1, 0, 0.43), is weak: its Kane energy 2|p|²/m is 0.65 eV, as a mean over polarisations (0.00 along a, 0.00 along b and 2.0 along c). No transition at that point up to 3.0 eV higher has a mean Kane energy of 1 eV. But absorption is strong just above that gap, so the transition across the least direct gap doesn't describe the edge.", "Some polarisation reaches 1 per μm at 2.70 eV, and at 3.59 eV all of them do, a spread of 0.89 eV. By axis, it is first reached at 3.59 eV along a, 2.70 eV along b and 2.70 eV along c.", "Up to 10 eV, the mean ε₂, smoothed by 0.1 eV, has peaks of 11 at 3.0 eV, 2.1 at 4.9 eV, 5.0 at 6.4 eV and 4.8 at 8.7 eV.", "The mean index rises by 0.4591 from 656 to 486 nm, for an Abbe number of 3.2, which doesn't count, since the crystal absorbs at or near those wavelengths.", "Sunlight (AM1.5G) offers 4.1 mA/cm² above the band gap of 2.69 eV, of which a film 500 nm thick on a mirror, with no reflection at its front, absorbs 4.0. With only the radiative loss of a perfect absorber with that gap, a film's efficiency would be 8.8%. That is as uncertain as the absorption near the edge.", "The shift exceeds the gap that it corrects, so the strength of the absorption near the edge is uncertain."], "on_the_method": {"known_error": "In our test on pyrite, in which so large a shift was set by d levels, this method put the edge of absorption over 1 eV too high."}}, "run_times": {"this_property": ["HSE06 single point with band energies (18 atoms, 75 k-points, bands at 10 k-points): 29 s on 16 vCPUs (Intel Xeon).", "r²SCAN single point with independent-particle optics (18 atoms, 72 k-points, 128 bands, k·p interpolation between the k-points): 2.2 min on 4 vCPUs (Intel Xeon).", "r²SCAN single point with independent-particle optics (18 atoms, 72 k-points, 1 k-point for the optics, 54 empty bands): 28 s on 4 vCPUs (Intel Xeon).", "Together these used 18 vCPU-minutes."]}}